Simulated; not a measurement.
{"formula": "Li3MoBr8", "space_group": "P2", "property": "magnetic ground state among collinear orders", "method": {"name": "r²SCAN+U+rVV10 (U = 2.7 eV on Mo)", "program": "dft", "known_error": "On oxides and halides with a U in our tests, it told rightly whether a magnet has a net moment or is an antiferromagnet in 158 of 184, missed measured ordered moments by 0.3 μB on average, and gave an order to 10 of 11 that really have none. Its competing phases and elements may have used any of our builds. Put on one zero, their energies agreed within 0.13 meV per atom in nine of ten, but about one magnetic run in fifty ended in another state."}, "notes": ["The moments are spins alone, and a site's is that within a sphere whose radius is about 0.4 of its atom's shortest bond. That holds only a third to three quarters of a 4d or 5d ion's spin.", "A label such as Br2 counts that element's sites, in the structure's order.", "The polarisation is averaged over about 0.1 eV.", "With a U, an order of the d orbitals can distort a crystal far more than it really does."], "caution": "Some of these results are doubtful; see the notes after them.", "structure": {"cell": {"a": 6.568, "b": 7.732, "c": 12.209, "beta": 97.8}, "sites": [["Li", "1a", 0, 0, 0], ["Li", "1d", 0.5, 0.0638, 0.5], ["Li", "2e", 0.2348, 0.4988, 0.7555], ["Li", "2e", 0.2715, 0.2588, 0.2482], ["Mo", "2e", 0.2722, 0.7612, 0.2515], ["Br", "2e", 0.0872, 0.7596, 0.8652], ["Br", "2e", 0.0928, 0.2648, 0.8911], ["Br", "2e", 0.1361, 0.5254, 0.3688], ["Br", "2e", 0.1459, 0.0008, 0.374], ["Br", "2e", 0.3572, 0.2585, 0.6408], ["Br", "2e", 0.3801, 0.9888, 0.1226], ["Br", "2e", 0.3878, 0.7624, 0.6307], ["Br", "2e", 0.3986, 0.5248, 0.1283]], "relaxed_in": "r²SCAN+U+rVV10 (U = 2.7 eV on Mo)", "starting_structure": "a calculated one from the Alexandria database"}, "values": {"magnetic_order": "ferromagnetic", "kind_of_order_is_decided_in_this_method": false, "net_moment_μB_per_formula_unit": 1.02, "magnetisation_T": 0.039, "site_moments_μB": {"Mo": 1.58, "Br2": -0.33, "Br5": -0.15, "Br1": -0.07, "Br7": -0.1, "Br3": -0.05, "Br8": -0.04, "Br6": -0.05}, "spin_polarisation_at_fermi_level_percent": 77, "list_of_orders_from_another_structure_or_filling": [{"order": "parallel spins", "energy_meV_per_magnetic_atom": 0}, {"order": "spins opposed in 1/4 of the Mo–Mo pairs at 6.54 Å and none at 7.70 Å", "energy_meV_per_magnetic_atom": 12.7}, {"order": "spins opposed in half of the Mo–Mo pairs at 6.54 Å and none at 7.70 Å", "energy_meV_per_magnetic_atom": 36}, {"order": "spins opposed in half of the Mo–Mo pairs at 6.54 Å and all at 7.70 Å", "energy_meV_per_magnetic_atom": 46}, {"order": "spins opposed in all of the Mo–Mo pairs at 6.54 Å and none at 7.70 Å", "energy_meV_per_magnetic_atom": 59}]}, "ground_state": {"method": "r²SCAN+U+rVV10", "program": "dft", "energy_above_hull_meV_per_atom": 104}, "notes_on_the_results": {"notes": ["By their coarse meshes of k-points, the list's energies can be several meV off.", "The runs in the list of orders had another structure, spin state or filling of the orbitals than the ground state, so their energies don't measure the coupling of its spins.", "The crystal's relaxation began in space group C222 with 12 atoms in the primitive cell, and didn't keep that symmetry.", "The magnetic order is undecided, since the lowest states are too close to rank with confidence. One of them has opposed spins and no net moment, and the values are for another.", "This is the lowest state found from 12 collinear starts. The list's distances and energies, per Mo, are from rougher runs with fewer k-points, on the structure to which parallel spins first relaxed. With the two compared states relaxed and with the full k-points, the best other state lies 3.1 meV per Mo higher. The best other state turns over less often than the simplest orders do, as with two layers up and two down, or unevenly, as with one spin in four. Against parallel spins, the lowest of the simplest lies at +16.2 meV per Mo with the full k-points. The list leaves out further states, from +62 up.", "Parallel spins gain 26 meV per Mo by a distortion that changes the crystal's symmetry, to which an opposed order led, and the comparison allows for that.", "The electrons with a U may settle in several states, and this is the lowest that a search found in this cell. The orbitals with a U have less symmetry than the starting structure, and the atoms were free to follow.", "The minority spin has a gap of 2.33 eV, with the Fermi level within 0.05 eV of its lower edge.", "The crystal comes out as a metal with its U, which suits insulators: a U favours moments, and an order of charges or orbitals that would open a gap can be missed."]}}